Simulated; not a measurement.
{"formula": "Ag6Mo10O33", "space_group": "P-1", "property": "point defect", "of": {"defect": "Nb on Mo's site", "site": ["Mo", "2i", 0.182, -0.0007, 0.6842]}, "method": {"name": "HSE06 supercell at one k-point, with the atoms held where r²SCAN left them after a search in PBEsol, and corrected for its size", "program": "VASP 6.6.1, with our DFT code for the band gap and the permittivities, and pydefect 0.10.1 for the correction"}, "notes": ["Where Nb has a partly filled d or f shell, its levels are less sure, since its structures and spins come from semilocal functionals, and a hybrid too can misplace such a shell.", "Only the nearest neighbours are listed, so longer bonds may be left out.", "In such a compound of Mo, HSE06's gap may be too wide as well as too narrow, and the levels' depths err with it.", "The remaining notes are on the crystal's structure and ground state.", "r²SCAN puts Cu's and Ag's filled d levels too high, so such a compound's gap is typically 0.8 to 1.5 eV too narrow, and can close."], "caution": "Some of these results are doubtful; see the notes after them.", "values": {"host_band_gap_eV": 3.12, "stable_charges": null, "transition_levels": [{"charges": "0/-1", "above_valence_band_eV": null, "below_conduction_band_eV": null}]}, "structure": {"cell": {"a": 7.527, "b": 8.18, "c": 11.269, "alpha": 83.68, "beta": 77.36, "gamma": 74.75}, "sites": [["Ag", "2i", 0.1606, 0.478, 0.2098], ["Ag", "2i", 0.347, 0.0146, 0.2474], ["Ag", "2i", 0.494, 0.4472, 0.7621], ["Mo", "2i", 0.0678, 0.7647, 0.5074], ["Mo", "2i", 0.1505, 0.2041, 0.97], ["Mo", "2i", 0.182, -0.0007, 0.6842], ["Mo", "2i", 0.2904, 0.797, 0.9836], ["Mo", "2i", 0.4348, 0.2281, 0.4922], ["O", "1a", 0, 0, 0], ["O", "2i", 0.0302, 0.0115, 0.3764], ["O", "2i", 0.0373, 0.6201, 0.6264], ["O", "2i", 0.0993, 0.1713, 0.7742], ["O", "2i", 0.1054, 0.6686, 0.0218], ["O", "2i", 0.1787, 0.2122, 0.1181], ["O", "2i", 0.1778, 0.6512, 0.3814], ["O", "2i", 0.1864, 0.1756, 0.5188], ["O", "2i", 0.215, 0.8273, 0.7879], ["O", "2i", 0.2574, 0.3539, 0.8887], ["O", "2i", 0.2937, 0.8242, 0.5303], ["O", "2i", 0.327, 0.8006, 0.1301], ["O", "2i", 0.3484, 0.0065, 0.9208], ["O", "2i", 0.3915, 0.3826, 0.5917], ["O", "2i", 0.4049, 0.3306, 0.3531], ["O", "2i", 0.4432, 0.0148, 0.6216], ["O", "2i", 0.4839, 0.6509, 0.9147]], "relaxed_in": "r²SCAN", "starting_structure": "a calculated one from the Materials Project"}, "ground_state": {"method": "r²SCAN", "program": "our DFT code", "energy_above_hull_meV_per_atom": 15, "magnetic_order": "none"}, "notes_on_the_results": {"notes": ["Charges from +1 to −1 were calculated, in a supercell of 98 atoms whose images lie 9.5 Å apart. There, at one mean-value k-point, away from Γ, VASP relaxed twelve defect structures with PBEsol, and then, with r²SCAN, the best at each charge that the defect held. A relaxation stops, often at its first step in the second functional, once it is predicted to gain under 4 meV more in the first or 8 meV in the second, and that gain is counted. One that runs out of steps may have up to 50 meV left. The size correction (after Kumagai and Oba) uses a static permittivity of 12 to 30 by axis. Of three sites it is on the one that is lowest at a charge of −1, by 0.16 and 0.27 eV in PBEsol. Its other charges were started only there, and on another site its levels may differ. Of the five sites that Mo has, only three were calculated.", "VASP then ran HSE06 on two of the defect's structures and on the perfect cell, with the atoms held. Those are the states that were stable in r²SCAN or might become so, with any other spin that lay lowest in PBEsol but that neither of the two could hold, and the hybrid hasn't tested any other charge. The valence-band top is the perfect cell's highest level, moved by r²SCAN's step from its k-point to the true top, and the gap of 3.1 eV is HSE06's by our DFT code.", "The study in r²SCAN has these doubts. A hole traps itself beside it by 0.82 eV, and in the perfect crystal by 0.72 eV, so the defect hardly binds it, and the energy and levels at a charge of 0 aren't counted. The hybrid ran only on its structures, so a level beside a charge of 0 isn't settled here either.", "As the Fermi level rises through the gap, the defect's charge seems to go from 0 to −1. (0/−1) isn't settled, and came out 0.69 eV above the valence-band top and 2.43 eV below the conduction-band bottom. No positive state was found to be stable in the gap (but no starting structure put a second hole into the first one's distortion).", "Counting from the valence-band top, the study from r²SCAN's energies, in the same gap, has (0/−1) at 0.82 eV. That study's energy at a charge of 0 isn't plain r²SCAN's, whose self-interaction tends to spread a carrier. The trapped hole's energy is taken from its orbital, as calculated in the same structure without that carrier. Not all of that study's levels are settled.", "At a charge of −1, it has 4 O at 1.82 to 2.07 Å, where Mo had 4 O at 1.72 to 1.97 Å. At a charge of 0, with one unpaired electron and 51% of the atoms' spin on one Ag, it has 4 O at 1.82 to 2.07 Å, where Mo had 4 O at 1.72 to 1.97 Å.", "At a charge of 0, HSE06 leaves a force of 0.9 eV/Å, net of any in the perfect cell, on an atom, so that state might gain up to some tenths of an eV by relaxing. With self-interaction taken out, the study in r²SCAN traps a hole 0.82 eV from the valence-band top, at a charge of 0. Methods can differ by half an eV or more on such a carrier, even on one structure."], "on_the_method": {"known_error": "Only two deep acceptors' levels were checked, which were 0.06 and 0.13 eV deeper than measured."}}, "run_times": {"this_property": ["Our DFT code, r²SCAN single point (49 atoms, 18 k-points): 11 s on 16 vCPUs (AMD EPYC).", "Our DFT code, HSE06 single point with band energies (49 atoms, 18 k-points, bands at 4 k-points): 8.1 min on 32 vCPUs (AMD EPYC).", "Our DFT code, r²SCAN single point with band energies (49 atoms, 32 k-points, bands at 4 k-points): 18 s on 16 vCPUs (AMD EPYC).", "Our DFT code, r²SCAN DFPT Γ-point phonons, permittivity and Born charges with their ground state (49 atoms, 32 k-points, further k-points of its own for the field's response): 8.8 min on 16 vCPUs (AMD EPYC).", "Our DFT code, r²SCAN DFPT Γ-point phonons with their ground state (49 atoms, 96 k-points): 34 min on 16 vCPUs (AMD EPYC).", "pydefect, finite-size charge corrections, 25 runs: 2 to 7 s each on 4 vCPUs, summing to 87 s.", "Its runs, timed or not, include those on the perfect crystal, and the semilocal search for the defect's structures."]}}